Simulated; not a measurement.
{"formula": "BaBiAsO6", "space_group": "P312", "property": "spin–orbit splittings at the band edges", "method": {"name": "r²SCAN with spin–orbit coupling", "program": "dft", "known_error": "In our tests on 11 semiconductors with no atom heavier than tellurium, r²SCAN's split-off energies were typically 5% under the measured ones (in Carrier and Wei, arXiv:cond-mat/0403409), while its gaps are usually too narrow, and its spin splittings have had only one test against measurement (Sakano et al., arXiv:1205.3005)."}, "notes": ["The bands, and so the gap, were made self-consistent with spin–orbit coupling, with no atom moved.", "Coordinates of k are in the reciprocal axes of the conventional cell.", "The remaining notes are on the crystal's structure and ground state.", "The gap in r²SCAN is typically 20 to 30% too narrow, by our tests."], "values": {"r²SCAN_gap_without_the_coupling_eV": 2.21, "r²SCAN_gap_with_the_coupling_eV": 2.24, "valence_top_at": "near k = (0.67, −0.33, 0.25)", "conduction_bottom_at": "Γ", "valence_spin_splitting_meV": 4, "conduction_spin_splitting_meV": 0, "conduction_spin_splitting_coefficient_α_eV_Å": "under 0.05"}, "structure": {"cell": {"a": 5.277, "c": 5.786}, "sites": [["Ba", "1a", 0, 0, 0], ["Bi", "1d", "1/3", "2/3", 0.5], ["As", "1f", "2/3", "1/3", 0.5], ["O", "6l", 0.4003, 0.0355, 0.6898]], "relaxed_in": "r²SCAN", "starting_structure": "a calculated one from the Alexandria database"}, "ground_state": {"method": "r²SCAN", "program": "dft", "energy_above_hull_meV_per_atom": 106, "magnetic_order": "none"}, "notes_on_the_results": {"notes": ["Without the coupling, neither edge is a threefold level that lies clear of the other bands, so no split-off energy is given.", "Spins at the valence edge: the band's two branches lie 3.8 meV apart. The edge is a valley away from the k-points at which time reversal makes them meet, so it has no linear coefficient.", "Spins at the conduction edge: the band's two branches lie within 1 meV of each other. Near Γ they have no splitting that is linear in k, or one with a coefficient under 0.05 eV Å. The fit gives about 0.010, which is too small to be resolved here."]}, "run_times": {"this_property": ["r²SCAN+SOC single point with band energies (9 atoms, 81 k-points, with a search for the band edges over many further k-points): 14 s on 16 vCPUs (AMD EPYC)."]}}